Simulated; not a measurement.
{"property": "core-level binding energies and their shifts (XPS)", "surface": "fluorinated wurtzite ZnO(10-10), with 11.9 F per nm²", "species": "HF (hydrogen fluoride), after a reaction on the surface. It is split into F (bonded to the surface's Zn) and H (bonded to the surface's O). Within the adsorbate 1 F–H bond opened. Within the slab 1 Zn–F bond opened and 1 Zn–F bond formed.", "structure_from": "r²SCAN+rVV10 in our DFT code relaxed it, after a search with a learned potential. That search was for the whole adsorbate and met this product on the way, so other products may lie lower, and the barrier to it wasn't calculated. In that functional it lies at -1.30 eV from the clean slab and the free adsorbate.", "series": ["Core levels of the products of the adsorption of the hydrides of C, N, O and F on fluorinated wurtzite ZnO(10-10), with 11.9 F per nm², changing the element", "Core levels of the products of the adsorption of the hydrogen halides on fluorinated wurtzite ZnO(10-10), with 11.9 F per nm², changing the halogen", "Core levels of the products of the adsorption of fluorinating gases on fluorinated wurtzite ZnO(10-10), with 11.9 F per nm², changing the gas", "Core levels of the products of the adsorption of HF on fluorinated crystalline oxides, changing the oxide", "Core levels of the products of the adsorption of HF on wurtzite ZnO(10-10), changing how the surface is ended"], "slab": "The slab was cut from the bulk crystal, with 4 bilayers, of which the lowest 2 are held. Some of the top layer's O were each exchanged for two F, at places that were sought with the learned potential PET-MAD and ranked in r²SCAN+rVV10. That layer is an oxyfluoride, with about a quarter of the F below the surface. Its back has the same ending, which is held too. Here its cell has 33 F, 64 Zn, 48 O and H in all, on 1.34 nm², which makes 0.75 of the added species per nm². The clean face is metastable, as a rearranged form of a slab of 144 atoms lies about 1.6 eV lower in r²SCAN+rVV10.", "definition": "A binding energy is the energy that takes one electron out of that atom's core shell, with the other electrons relaxed and the nuclei held, as in the main line of an X-ray photoelectron spectrum (XPS). It counts from the clean face's vacuum level, with the substrate's own lines held where they are on the clean face, as spectra are aligned in practice. A measured spectrum counts from the sample's Fermi level, and so lies several eV lower, so it's the distances between the lines here, the substrate's included, that compare with one. A shift is this line less the other, so that a positive one is a higher binding energy. Its initial-state part is the change in the depth of the shell's Kohn–Sham level without a hole, and its final-state part is the rest, which is negative where the hole is better screened. Satellites, multiplets and vibrations are left out.", "method": "Plane-wave PAW DFT in VASP 6.6.1, in r²SCAN, HSE06 and PBEsol, all on that one structure, with a cutoff of 450 eV, real-space projectors, Gaussian smearing of 0.05 eV, the Γ point, and the Coulomb kernel cut off across the vacuum. The PAW files are F, Zn, O and H. Each energy is the difference of two self-consistent total energies, with and without the hole (ΔSCF). The hole is spherical and has no spin, and the rest of the core is frozen. The runs have no spin. The electron leaves the slab. Our own classical correction turns the thin slab, with a hole in every cell, into a thick solid with one hole. It treats the hole as a charge in a layered dielectric (after Komsa and Pasquarello, Phys. Rev. Lett. 110, 095505, 2013), whose permittivity is the slab's own answer to a field in r²SCAN. With a hole the bands' fillings are held, with few or no empty bands, so VASP's warnings of too few bands and of their order are expected. The energy is minimised until a step gains under 3 meV, or for at most 16 steps (twice, if those still gain over 30), in PBEsol from the ground state's orbitals, and then in each other functional from the last one's. That aims at the state which grows out of the ground state, though where the hole pulls an empty level down, electrons can drift into it. Charges are Bader's, from critic2, and count the hole's own. They're only a rough guide to a shift, since a hole makes its atom's basin swell, and the border between two atoms of one element moves easily. So a species' gain of Bader electrons overstates what the hole draws from the slab, most of all where its atom is bonded to the surface. A bond here is a distance within about 0.4 Å of the sum of two covalent radii.", "scale": "The calculation gives only differences, so each functional is made to match one measured line of each element, which no shift depends on: F 1s at 694.31 eV in HF gas (as given by Beach, 1985); Zn 2p3/2 at 1021.8 eV from the Fermi level in zinc (as given by the X-Ray Data Booklet), with HSE06 made to match r²SCAN on ZnMe2 gas instead; O 1s at 539.9 eV in H2O gas (as given by Ozaki et al., 2016). ", "known_errors": "Our lab check was on OH, water and small molecules on oxides, half of them on TiO₂. r²SCAN missed 14 measured shifts between two lines of one element in one sample by 0.30 eV on average, or 11% of their mean size (HSE06 by 0.31 eV and PBEsol by 0.29 eV), and by 1.1 at most, and had the right sign in 14 of the 14 of 0.2 eV or more. It missed 4 distances between lines of unlike elements by 0.34 eV on average, or 0.16% (HSE06 by 0.26 eV and PBEsol by 0.53 eV), and by 0.5 at most. That met our own marks. It had no case like this one, with such a species on this sort of substrate, so these values' errors may be larger. The scale of Zn is set in a metallic crystal, and carries over to other materials less well. On such scales r²SCAN's binding energies of gases were off from measurements by -0.1 to +0.1 eV for Sn, -1.2 to -0.3 eV for Ti, -1.1 to -0.3 eV for Cr, +0.3 to +0.4 eV for Fe and +0.2 to +0.9 eV for Co (at most 0.3%), and no other element was tested. A distance between such a line and another element's has that error too, and shifts between like compounds should be surer. On the molecules by which we chose the PAW files, r²SCAN's shifts differed on average from those of all-electron PySCF, whose whole core relaxes, by 0.03 eV for F (3%; 8 molecules; 0.01 eV in the final-state part alone), 0.14 eV for Zn (6%; 3 molecules; 0.29 eV in the final-state part alone) and 0.03 eV for O (2%; 8 molecules; 0.05 eV in the final-state part alone). In tests on a few insulators and semiconductors, a line moved by 0.03 eV on average and 0.16 at most with the holes twice as far apart, at the same coverage (21 holes, in PBEsol); by 0.03 eV on average and 0.10 at most with a thicker slab (9 holes, in PBEsol); by 0.01 eV on average and 0.08 at most with a finer k-mesh (15 holes, in PBEsol); by 0.03 eV on average and 0.13 at most with a cutoff of 600 eV and exact projectors (9 holes, in r²SCAN). Between our thin slabs of one compound, the distance of the substrate's own lines from each other varies by up to about 0.4 eV (0.7 in SrTiO₃). No shift of a surface species from a free molecule was checked against measurements, and such a one also has the error of the face's vacuum level. The lines are for this coverage, and include the field of the species in the other cells. In three PBEsol tests outside metals, a quarter of the coverage moved a line by 0.14 to 0.37 eV, or 14 to 27% of the species' change to the vacuum level. A line also depends on its structure: bonds 0.02 Å shorter moved one molecule's Hf 4f by 0.22 eV.", "not_calculated": "The lines of 3 further sorts of atom in or beside the species.", "substrate": {"about": "Its own lines are of a hole on one atom near the clean slab's middle, which is only 6 Å under its outermost atoms, moved by their initial-state shifts to the mean of that element's atoms there.", "binding_energy_eV": {"Zn 2p3/2": {"r²SCAN": 1027.9, "HSE06": 1028.14, "PBEsol": 1027.7}, "O 1s": {"r²SCAN": 537.17, "HSE06": 537.24, "PBEsol": 537.19}}, "standard_deviation_of_those_atoms'_levels_in_r²SCAN_eV": {"Zn": 0.08, "O": 0.09}, "electronic_permittivity_in_the_slab's_middle_in_r²SCAN": 4.3, "change_of_the_vacuum_level_from_the_clean_face's_in_r²SCAN_eV": -0.24}, "lines": [{"line": "F 1s", "atom": "F1", "which_is": "F, bonded to 3 Zn of the surface", "atoms_like_it_with_itself": 1, "bond_lengths_ang": {"surface Zn": [1.98, 2.07, 2.1]}, "height_over_the_clean_face's_outermost_heavy_atom_ang": -1.5, "binding_energy_eV": {"r²SCAN": 691.53, "HSE06": 691.55, "PBEsol": 691.33}, "shifts": [{"from": "free HF's F bonded to H", "eV": {"r²SCAN": -2.78, "HSE06": -2.76, "PBEsol": -2.98}, "initial-state_part_in_r²SCAN_eV": 1.08, "final-state_part_in_r²SCAN_eV": -3.86}], "in_r²SCAN": {"bader_charge_without_and_with_the_hole_e": [-0.77, -0.04], "species'_gain_of_bader_electrons_with_the_hole": 0.28, "correction_for_the_hole's_images_already_included_eV": 2.48}}, {"line": "Zn 2p3/2", "atom": "Zn2", "which_is": "surface Zn bonded to 2 O and 2 F, and to F of the species", "atoms_like_it_with_itself": 1, "bond_lengths_ang": {"O": [1.96, 2.0], "F": [2.03, 2.05], "species F": [1.98]}, "height_over_the_clean_face's_outermost_heavy_atom_ang": -2.7, "binding_energy_eV": {"r²SCAN": 1028.74, "HSE06": 1029.02, "PBEsol": 1028.42}, "shifts": [{"from": "the substrate's own line", "eV": {"r²SCAN": 0.84, "HSE06": 0.88, "PBEsol": 0.72}, "initial-state_part_in_r²SCAN_eV": 0.16, "final-state_part_in_r²SCAN_eV": 0.68}], "in_r²SCAN": {"bader_charge_without_and_with_the_hole_e": [1.4, 2.02], "correction_for_the_hole's_images_already_included_eV": 2.39}}, {"line": "O 1s", "atom": "O3", "which_is": "surface O bonded to H and 3 Zn", "atoms_like_it_with_itself": 1, "bond_lengths_ang": {"H": [0.97], "Zn": [2.0, 2.0, 2.16]}, "height_over_the_clean_face's_outermost_heavy_atom_ang": -1.7, "binding_energy_eV": {"r²SCAN": 539.63, "HSE06": 539.75, "PBEsol": 539.44}, "shifts": [{"from": "the substrate's own line", "eV": {"r²SCAN": 2.46, "HSE06": 2.5, "PBEsol": 2.25}, "initial-state_part_in_r²SCAN_eV": 1.27, "final-state_part_in_r²SCAN_eV": 1.19}], "in_r²SCAN": {"bader_charge_without_and_with_the_hole_e": [-1.28, null], "correction_for_the_hole's_images_already_included_eV": 2.47}}, {"line": "F 1s", "atom": "F4", "which_is": "surface F bonded to 3 Zn", "atoms_like_it_with_itself": 1, "bond_lengths_ang": {"Zn": [2.02, 2.04, 2.09]}, "height_over_the_clean_face's_outermost_heavy_atom_ang": -3.0, "binding_energy_eV": {"r²SCAN": 691.49, "HSE06": 691.51, "PBEsol": 691.27}, "in_r²SCAN": {"bader_charge_without_and_with_the_hole_e": [-0.79, -0.07], "correction_for_the_hole's_images_already_included_eV": 2.37}}, {"line": "Zn 2p3/2", "atom": "Zn5", "which_is": "surface Zn bonded to 3 O, and to F of the species", "atoms_like_it_with_itself": 1, "bond_lengths_ang": {"O": [1.88, 1.94, 2.0], "species F": [2.07]}, "height_over_the_clean_face's_outermost_heavy_atom_ang": -2.6, "binding_energy_eV": {"r²SCAN": 1027.99, "HSE06": 1028.21, "PBEsol": 1027.77}, "shifts": [{"from": "the substrate's own line", "eV": {"r²SCAN": 0.09, "HSE06": 0.07, "PBEsol": 0.07}, "initial-state_part_in_r²SCAN_eV": -0.19, "final-state_part_in_r²SCAN_eV": 0.28}], "in_r²SCAN": {"bader_charge_without_and_with_the_hole_e": [1.29, 1.89], "correction_for_the_hole's_images_already_included_eV": 2.4}}], "agreement_of_the_functionals": {"shifts_whose_sign_they_agree_on": 3, "shifts_whose_sign_they_disagree_on": 0, "other_shifts_within_0.1_eV_of_zero_in_one_or_more": 1, "their_mean_span": "0.16 eV, or 11% of the shifts' mean size"}, "clean_face's_top_atoms'_binding_energies_in_r²SCAN_eV": ["F bonded to 2 Zn, 0.0 Å deep: 690.70", "Zn bonded to 2 O and 2 F, 1.2 Å deep: 1028.17", "O bonded to 3 Zn, 1.8 Å deep: 536.53", "F bonded to 3 Zn, 1.9 Å deep: 691.98", "Zn bonded to 3 F and O, 1.4 Å deep: 1028.73", "Zn bonded to 3 O and F, 2.6 Å deep: 1027.94", "O bonded to 4 Zn, 2.6 Å deep: 536.99", "F bonded to 2 Zn, 0.6 Å deep: 691.15"], "structure": {"about": "In Å, with z along the outward normal. The atoms with lines are numbered, and the rest of the species and the slab's nearest atoms follow.", "cell_ang": [[12.903, 0.0, 0.0], [0.0, 10.392, 0.0], [0.0, 0.0, 23.0]], "atoms": ["F1 0.00 0.00 0.00", "Zn2 1.48 -0.36 -1.27", "O3 3.12 -0.94 -0.28", "F4 2.22 -3.80 -1.57", "Zn5 -1.75 -0.09 -1.11", "H 3.06 -0.62 0.63", "O -3.24 -0.94 -0.34", "O -1.66 1.84 -1.11", "O 1.67 -0.76 -3.18", "O -1.61 -0.81 -2.97", "Zn 4.69 -0.14 -1.21", "Zn 1.60 -2.74 -3.18", "F 0.39 -2.07 -1.39", "Zn 1.82 -5.77 -1.26", "F 1.47 1.67 -1.52", "Zn 3.31 -3.07 0.05", "Zn -0.02 2.10 0.16", "F 1.54 -3.28 0.86", "O 3.27 -3.40 -4.05", "O 4.96 -3.44 -1.14", "O 3.32 -6.00 -0.19", "O 1.61 -6.07 -3.16", "F 1.79 2.02 0.95", "F 4.74 -2.75 1.35", "Zn -4.72 -0.38 -1.25", "Zn 4.78 -5.37 -1.20", "Zn 3.25 -5.36 -4.01", "Zn -1.63 2.38 -2.97", "Zn -0.24 -3.08 0.18"]}, "run_times": ["the ground state of a slab in VASP, in PBEsol and then r²SCAN and then HSE06, with its answer to a field (146 atoms): 3,132 s on 16 vCPUs (AMD EPYC).", "a core hole of a slab in VASP, in PBEsol and then r²SCAN and then HSE06, 5 runs (146 atoms): 2,577 to 4,011 s each on 16 vCPUs (AMD EPYC, Intel Xeon)."]}